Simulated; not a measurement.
{"formula": "Sr3P6O6N8", "space_group": "P-3", "property": "core-level shift in X-ray photoemission", "of": {"line": "Sr 3d", "reference": "strontium, in space group 225"}, "method": {"name": "r²SCAN without spin–orbit coupling, with a core electron taken out of one atom in a supercell of 69 atoms, and the valence electrons relaxed (ΔSCF). Our own script subtracts the reference crystal's result", "program": "VASP 6.6.1, with our DFT code and pydefect 0.10.1 for a charged supercell's images", "known_error": "In our tests on 16 lines of oxides with a gap, 11 shifts were 0.4 to 1.5 eV above the measured ones, by 1.1 on average, and the others, which were Ti's and those of the narrow-gap Bi₂O₂Se, were up to 0.8 below them."}, "notes": ["The hole leaves the supercell charged. The screening part includes a correction of +0.62 eV for its periodic images, with the electrons' permittivity of 3.3 to 3.6 that our DFT code gives in r²SCAN.", "Counted from the valence band's top, as the known error's measurements of such crystals are too, a shift tells as much of that top as of the atom's charge. Counted from the Fermi level, as most spectra are, the line would lie higher by up to that top's real distance from the conduction band. The top is r²SCAN's, whose error differs between kinds of state, so a small shift between two crystals with unlike tops may be the functional's.", "The sites of Sr are numbered as the structure lists them, and a value without a site is the mean over its atoms.", "A positive shift is a higher binding energy than the reference's. The initial-state part is from the level's depth in the ground state, and the screening part is positive where the hole is screened less well than in the reference. Satellites, vibrations and surfaces are left out.", "The level's depth is from the crystal's own cell, and the screening part from two runs of the supercell with the same settings, with the hole and without. There the hole's atom is a species of its own, and the others may have softer PAW files.", "The reference was calculated at its measured structure.", "The remaining notes are on the crystal's structure and ground state.", "The gap in r²SCAN is typically 20 to 30% too narrow, by our tests."], "values": {"binding_energy_from_the_valence_band_top_eV": 132.8, "binding_energy_shift_eV": -1.4, "initial_state_part_eV": -3.42, "screening_part_eV": 2.02, "binding_energy_from_the_valence_band_top_by_site_eV": {"Sr1": 132.78, "Sr2": 132.81}, "binding_energy_shift_by_site_eV": {"Sr1": -1.42, "Sr2": -1.39}, "initial_state_part_by_site_eV": {"Sr1": -3.48, "Sr2": -3.39}, "screening_part_by_site_eV": {"Sr1": 2.06, "Sr2": 2.0}, "counted_from": "the valence band's top", "reference_counted_from": "the Fermi level"}, "structure": {"cell": {"a": 7.312, "c": 6.031}, "sites": [["Sr", "1a", 0, 0, 0], ["Sr", "2d", "1/3", "2/3", 0.1158], ["P", "6g", 0.176, 0.3982, 0.6104], ["O", "6g", 0.0739, 0.3641, 0.8387], ["N", "2d", "1/3", "2/3", 0.58], ["N", "6g", 0.0275, 0.3302, 0.3942]], "relaxed_in": "r²SCAN", "starting_structure": "a measured one from the Crystallography Open Database"}, "ground_state": {"method": "r²SCAN", "program": "our DFT code", "energy_above_hull_meV_per_atom": 0, "magnetic_order": "none"}, "run_times": {"this_property": ["Our DFT code, r²SCAN DFPT permittivity and Born charges with their ground state (23 atoms, 4×4×4 k-mesh, 4×4×4 k-mesh for the density and further k-points of its own for the field's response): 11 s on 16 vCPUs (AMD EPYC).", "pydefect, image-charge correction: 2 s on 4 vCPUs (Intel Xeon).", "Its runs, timed or not, include those on its reference."]}}